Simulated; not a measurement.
{"formula": "MnCu6Zn5", "space_group": "Immm", "property": "orbital make-up of the electronic states", "method": {"name": "r²SCAN, with Löwdin's projections of the states", "program": "our DFT code", "known_error": "In our tests on 61 crystals, our DFT code and VASP agreed within 0.05 eV on a centre and 1 point on a share nine times in ten, but another choice of orbitals often changes a share by 10 to 60% of itself, and typically moves a centre by 0.1 eV, or by 0.3 for an early metal's d and 0.7 for a metal's p."}, "notes": ["Our DFT code projects the states on free atoms' orbitals, made orthogonal by Löwdin's method, and our own script averages over energy, so counts and shares are approximate.", "A shell's centre is the mean energy of the middle 80% of its filled states, over all its element's atoms, and its marks are the means around their 10% and 90% points. Its count includes its share of the bonds, so a formally empty shell has one too.", "In our tests against measurement (in arXiv:1505.05245 and arXiv:2007.11150), r²SCAN put the d states of Zn and Cd 1.6 to 3.2 eV too high.", "Energies are from the Fermi level, and states are counted down to −12 eV, or −17 for Zn 3d. A shell may have gaps between its marks, so its centre is a mean and needn't be a level. Weight in a distant band can pull a mark far out, and the centre too.", "Densities of states are of both spins, and are converged to about 5%, except beside narrow peaks and in dips. Those at the Fermi level are averaged over about 0.1 eV, so beside a steep edge they take in its tail.", "The remaining notes are on the crystal's structure and ground state.", "r²SCAN can give a metal moments that are too large, or that the real one lacks, and can choose the wrong order."], "caution": "Some of these results are doubtful; see the notes after them.", "values": {"filled_shells": {"Mn 3d": {"electrons_per_atom": 5.6, "centre_eV": -3.39, "lower_mark_eV": -5.0, "upper_mark_eV": -1.6}, "Cu 3d": {"electrons_per_atom": 9.8, "centre_eV": -3.44, "lower_mark_eV": -4.6, "upper_mark_eV": -2.6}, "Zn 3d": {"electrons_per_atom": 10.0, "centre_eV": -7.72, "lower_mark_eV": -8.1, "upper_mark_eV": -7.1}}, "states_at_the_fermi_level_per_eV_per_atom": 0.26, "mean_states_per_eV_per_atom_in_ranges_from_the_fermi_level": {"−1.5 to 0 eV": 0.31, "−0.3 to 0 eV": 0.27, "0 to 0.3 eV": 0.27, "0 to 1.5 eV": 0.31}, "shares_at_the_fermi_level_percent": {"Mn 3d": 13, "Cu 3d": 13, "Zn 3d": 1, "the rest": 73}, "states_at_the_fermi_level_per_eV_per_atom_of_its_element": {"Mn 3d": 0.41, "Cu 3d": 0.066, "Zn 3d": 0.007}}, "structure": {"cell": {"a": 4.135, "b": 5.908, "c": 12.373}, "sites": [["Mn", "2a", 0, 0, 0], ["Cu", "4h", 0, 0.2417, 0.5], ["Cu", "8l", 0, 0.2546, 0.1699], ["Zn", "2d", 0.5, 0, 0.5], ["Zn", "4i", 0, 0, 0.3327], ["Zn", "4j", 0.5, 0, 0.1614]], "relaxed_in": "r²SCAN", "starting_structure": "a calculated one from the Alexandria database"}, "ground_state": {"method": "r²SCAN", "program": "our DFT code", "energy_above_hull_meV_per_atom": 18, "magnetic_order": "ferromagnetic", "kind_of_order_is_decided_in_this_method": false}, "notes_on_the_results": {"notes": ["Within 1.5 eV of the Fermi level the density of states, per eV and atom and averaged over about 0.1 eV, is highest (0.41) at +1.10 eV. Within 1.5 eV of the Fermi level it is lowest (0.26) at the Fermi level.", "The rest of the states lies in shells that aren't named, such as most elements' outer s, or in no orbital, as between the atoms. At the Fermi level it is so large that the named shells are a poor description. Most metals' empty p shells aren't projected on, so their neighbours' counts and shares take in part of that weight.", "The remaining notes are on the crystal's structure and ground state.", "The crystal's relaxation moved far from the starting structure.", "The magnetic order is undecided, since the lowest states are too close to rank with confidence."]}, "run_times": {"this_property": ["Our DFT code, r²SCAN single point with density of states (12 atoms, 9×9×9 k-mesh, 17×17×17 k-mesh for the density of states, spin-polarised): 2.5 min on 16 vCPUs (AMD EPYC)."]}}